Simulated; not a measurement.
{"formula": "K2Np3SnS8", "space_group": "R3m", "property": "band gap", "method": {"name": "HSE06, without phonons or spin–orbit coupling", "program": "dft", "known_error": "We have no test on such magnets, and in our tests on four magnetic dioxides of actinides HSE06 missed the measured gap by 0.3 eV on average."}, "notes": ["Whether the gap is direct is judged in the zone of the magnetic cell, which is twice as large as the crystal's primitive cell and folds its bands.", "Spin–orbit coupling, which is left out, splits a partly filled f shell, and may change this gap markedly.", "The remaining notes are on the crystal's structure and ground state.", "A partly filled 5f shell has several states in r²SCAN, and a calculation can end in one that is up to 0.1 eV per atom above the lowest, with another gap and another ranking of the magnetic orders.", "The ground state's moments on neptunium are the spins alone, without the orbital moments that spin–orbit coupling brings. The real moments on neptunium, and their order, may be quite different, or they may vanish.", "r²SCAN puts the filled 5f levels of neptunium too high and the empty ones too low, so the real gap may be much wider than r²SCAN's.", "r²SCAN+rVV10 can choose the wrong magnetic order, or give one to a crystal that really has none."], "values": {"band_gap_eV": 1.98, "gap_type": "direct", "least_direct_gap_eV": 1.98, "band_gap_with_spin_orbit_eV": null}, "structure": {"cell": {"a": 8.062, "c": 22.828}, "sites": [["K", "3a", 0, 0, 0], ["K", "3a", 0, 0, 0.3644], ["Np", "9b", 0.1644, 0.8356, 0.1994], ["Sn", "3a", 0, 0, 0.7533], ["S", "3a", 0, 0, 0.1346], ["S", "3a", 0, 0, 0.5916], ["S", "9b", 0.1626, 0.8374, 0.4671], ["S", "9b", 0.1812, 0.8188, 0.9276]], "relaxed_in": "r²SCAN+rVV10", "starting_structure": "a calculated one from the Alexandria database"}, "ground_state": {"method": "r²SCAN+rVV10", "program": "dft", "energy_above_hull_meV_per_atom": 134, "band_gap_eV": 1.02, "band_gap_with_spin_orbit_eV": 0.92, "magnetic_order": "antiferromagnetic"}, "notes_on_the_results": {"notes": ["HSE06 with spin–orbit coupling isn't set up here for magnets. The change that the coupling makes in r²SCAN+rVV10 would leave a gap of 1.88 eV, but what it does to this partly filled shell there needn't hold in HSE06."]}, "run_times": {"this_property": ["HSE06 single point with band energies, with its SCF unconverged, 2 runs (28 atoms, 15 k-points, bands at 6 k-points, spin-polarised): 3.5 to 4.0 min each on 32 vCPUs (Intel Xeon).", "PBEsol+U single point, 2 runs (28 atoms, 4 k-points, spin-polarised): 40 s to 5.6 min each on 4 vCPUs (Intel Xeon).", "PBEsol+U search for the lowest filling of the orbitals (28 atoms, 4 k-points, spin-polarised, light settings): 10 min on 4 vCPUs (Intel Xeon).", "HSE06 single point with band energies (28 atoms, 15 k-points, bands at 6 k-points, spin-polarised): 30 min on 32 vCPUs (Intel Xeon).", "Together these used 21 vCPU-hours."]}}